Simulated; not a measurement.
{"formula": "ZrRh4Zn2Ga", "space_group": "P4/mmm", "property": "surface energy and work function", "of": {"face": "(0 0 1)", "termination": "half a plane of ZnGa, with 2 Rh at 1.47 Å beneath it as cut"}, "method": {"name": "r²SCAN on a slab", "program": "dft", "known_error": "In our r²SCAN tests, work functions were 0.2 eV too low on average and up to 0.7 (37 faces of 16 crystals), and five elements' mean surface energies within 21% of measurement; compounds' are untested."}, "notes": ["The surface stress is rough: in our test on one face of a metal, it went from 0.8 to 1.9 N/m with the mesh and the thickness.", "The cut leaves half of one plane on each side, and a face that ends in a whole plane can have very different values.", "The slab is bare and stoichiometric. A learned potential (PET-OMat) chose its cut and starting positions, from which r²SCAN relaxed it. A reconstruction may have been missed, and no other thickness was tried."], "values": {"surface_energy_J_per_m2": 2.22, "work_function_eV": 4.42, "tensile_surface_stress_averaged_over_directions_N_per_m": 2.3, "outer_atoms_move_out_from_slab_middle_A": {"Zn": -0.07, "Ga": -0.42}}, "structure": {"cell": {"a": 4.293, "c": 6.212}, "sites": [["Zr", "1a", 0, 0, 0], ["Rh", "4i", 0, 0.5, 0.2639], ["Zn", "1b", 0, 0, 0.5], ["Zn", "1c", 0.5, 0.5, 0], ["Ga", "1d", 0.5, 0.5, 0.5]], "relaxed_in": "r²SCAN", "starting_structure": "a calculated one from the Open Quantum Materials Database", "slab": {"atoms": 48, "thickness_A": 18.6, "surface_cell": {"a": 6.07, "b": 6.07, "gamma": 90.0}}}, "ground_state": {"method": "r²SCAN", "program": "dft", "energy_above_hull_meV_per_atom": 0, "magnetic_order": "none"}, "notes_on_the_results": {"notes": ["The cut breaks 21.7 Rh–Ga (2.60 Å), 21.7 Rh–Zn (2.60 Å), 16.3 Zn–Ga (3.04 to 3.11 Å), 10.9 Rh–Rh (2.93 Å) and 5.4 Zr–Zn (3.11 Å) bonds per nm², for the two new faces together.", "Another cut of this face gives 2.29 J/m², as the mean of its two sides."]}, "run_times": {"this_property": ["The learned potential PET-OMat, first guess at the structure, which DFT may not use (8 atoms): 19 s on 4 vCPUs (AMD EPYC).", "The learned potential PET-OMat, screening and relaxations of candidate slabs, 3 runs (at most 112 atoms): from 39 s (1 face) to 3.0 min (13 faces) on 16 vCPUs (AMD EPYC), summing to 4.4 min.", "r²SCAN relaxation in a fixed cell, 6 runs (cell with vacuum): from 15 s (24 atoms, 81 k-points, 5 steps) to 56 s (48 atoms, 25 k-points, 5 steps) on 16 vCPUs, summing to 3.7 min.", "r²SCAN single point, 8 runs: from 24 s (24 atoms, 117 k-points, cell with vacuum) to 2.9 min (48 atoms, 56 k-points, cell with vacuum) on 16 vCPUs, summing to 8.3 min.", "r²SCAN single point, 3 runs (8 atoms): from 32 s (1,859 k-points) to 98 s (1,976 k-points) on 4 vCPUs (Intel Xeon), summing to 3.2 min.", "Together these used 4.6 vCPU-hours.", "These runs were for 6 cuts of its faces together."]}}